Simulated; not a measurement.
{"formula": "AuAsSe", "space_group": "P1", "property": "orbital make-up of the electronic states", "method": {"name": "r²SCAN, with Löwdin's projections of the states", "program": "our DFT code", "known_error": "In our tests on 61 crystals, our DFT code and VASP agreed within 0.05 eV on a centre and 1 point on a share nine times in ten, but another choice of orbitals often changes a share by 10 to 60% of itself, and typically moves a centre by 0.1 eV, or by 0.3 for an early metal's d and 0.7 for a metal's p."}, "notes": ["Our DFT code projects the states on free atoms' orbitals, made orthogonal by Löwdin's method, and our own script averages over energy, so counts and shares are approximate.", "A shell's centre is the mean energy of the middle 80% of its filled states, over all its element's atoms, and its marks are the means around their 10% and 90% points. Its count includes its share of the bonds, so a formally empty shell has one too.", "Energies are from the Fermi level, and states are counted down to −12 eV, or −17 for As 4s, As 4p and Se 4p. A shell may have gaps between its marks, so its centre is a mean and needn't be a level. Weight in a distant band can pull a mark far out, and the centre too.", "Densities of states are of both spins, and are converged to about 5%, except beside narrow peaks and in dips. Those at the Fermi level are averaged over about 0.1 eV, so beside a steep edge they take in its tail.", "The rest of the states lies in shells that aren't named, such as most elements' outer s, or in no orbital, as between the atoms. Most metals' empty p shells aren't projected on, so their neighbours' counts and shares take in part of that weight.", "These states are calculated without spin–orbit coupling, which would split Au 5d and Se 4p.", "The remaining notes are on the crystal's structure and ground state.", "The crystal lies 107 meV per atom above another structure of this formula, one from our own calculations in space group Pbca."], "values": {"filled_shells": {"Au 5d": {"electrons_per_atom": 9.6, "centre_eV": -4.55, "lower_mark_eV": -6.1, "upper_mark_eV": -3.1}, "As 4s": {"electrons_per_atom": 1.8, "centre_eV": -10.9, "lower_mark_eV": -14.4, "upper_mark_eV": -3.9}, "As 4p": {"electrons_per_atom": 3.3, "centre_eV": -3.89, "lower_mark_eV": -8.0, "upper_mark_eV": -1.1}, "Se 4p": {"electrons_per_atom": 4.3, "centre_eV": -4.21, "lower_mark_eV": -7.5, "upper_mark_eV": -1.5}}, "states_at_the_fermi_level_per_eV_per_atom": 0.22, "mean_states_per_eV_per_atom_in_ranges_from_the_fermi_level": {"−1.5 to 0 eV": 0.27, "−0.3 to 0 eV": 0.21, "0 to 0.3 eV": 0.24, "0 to 1.5 eV": 0.32}, "shares_at_the_fermi_level_percent": {"As 4p": 43, "Se 4p": 26, "Au 5d": 15, "As 4s": 3, "the rest": 13}, "states_at_the_fermi_level_per_eV_per_atom_of_its_element": {"Au 5d": 0.096, "As 4s": 0.016, "As 4p": 0.28, "Se 4p": 0.17}}, "structure": {"cell": {"a": 4.56, "b": 5.484, "c": 5.929, "alpha": 91.88, "beta": 108.95, "gamma": 102.67}, "sites": [["Au", "1a", 0, 0, 0], ["Au", "1a", 0.3057, 0.5525, 0.6572], ["As", "1a", 0.2543, 0.0371, 0.6865], ["As", "1a", 0.5389, 0.5416, 0.338], ["Se", "1a", 0.0589, 0.5144, 0.9878], ["Se", "1a", 0.7668, 0.9905, 0.3393]], "relaxed_in": "r²SCAN", "starting_structure": "a calculated one from the Alexandria database"}, "ground_state": {"method": "r²SCAN", "program": "our DFT code", "energy_above_hull_meV_per_atom": 107, "magnetic_order": "none"}, "notes_on_the_results": {"notes": ["Within 1.5 eV of the Fermi level the density of states, per eV and atom and averaged over about 0.1 eV, is highest (0.55) at the lower end of that range. Within 1.5 eV of the Fermi level it is lowest (0.18) at −0.35 eV."]}, "run_times": {"this_property": ["Our DFT code, r²SCAN single point with density of states (6 atoms, 441 k-points, 2,496-point k-mesh for the density of states): 58 s on 16 vCPUs (AMD EPYC)."]}}